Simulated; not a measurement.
{"formula": "BaLa5Sb6", "space_group": "C2/m", "property": "electric field gradients and quadrupole couplings", "method": {"name": "r²SCAN+rVV10", "program": "dft", "known_error": "In our tests on 74 crystals, 83 quadrupole couplings of various elements lay typically 10% from the measured ones, and within 25% four times in five, though small ones can be far off."}, "notes": ["The gradients are for atoms at rest. Vzz is the tensor's principal value of largest size. A coupling is the size of eQVzz/h, for the isotope's tabulated quadrupole moment Q (Stone, IAEA, INDC(NDS)-0833, 2021). A site's number counts its element's sites in the structure's order.", "Spin–orbit coupling is left out, which can move the gradients at and beside Sb. In our tests it moved some heavy elements' by next to nothing, and Bi's in Bi₂Se₃ by over half."], "caution": "Some of these results are doubtful; see the notes after them.", "values": {"sites": {"Ba": {"Vzz_1e21_V_per_m2": 0.37, "asymmetry": 0.45, "isotope": "137Ba", "quadrupole_coupling_size_MHz": 2.09, "highest_NQR_line_MHz": 1.08}, "La1": {"Vzz_1e21_V_per_m2": -4.56, "asymmetry": 0.22, "isotope": "139La", "quadrupole_coupling_size_MHz": 22.7, "highest_NQR_line_MHz": 4.84}, "La2": {"Vzz_1e21_V_per_m2": -0.54, "asymmetry": 0.06, "isotope": "139La", "quadrupole_coupling_size_MHz": 2.68, "highest_NQR_line_MHz": 0.575}, "La3": {"Vzz_1e21_V_per_m2": 2.54, "asymmetry": 0.02, "isotope": "139La", "quadrupole_coupling_size_MHz": 12.7, "highest_NQR_line_MHz": 2.71}, "Sb1": {"Vzz_1e21_V_per_m2": -2.15, "asymmetry": 0.7, "Vzz_axis": "along its bonds to Ba and La", "isotope": "121Sb", "quadrupole_coupling_size_MHz": 28.3, "highest_NQR_line_MHz": 7.87}, "Sb2": {"Vzz_1e21_V_per_m2": -2.14, "asymmetry": 0.36, "Vzz_axis": "along its bonds to Ba and La", "isotope": "121Sb", "quadrupole_coupling_size_MHz": 28.1, "highest_NQR_line_MHz": 8.23}}}, "structure": {"cell": {"a": 8.094, "b": 14.019, "c": 8.087, "beta": 109.54}, "sites": [["Ba", "2a", 0, 0, 0], ["La", "2d", 0, 0.5, 0.5], ["La", "4g", 0, 0.3322, 0], ["La", "4h", 0, 0.1632, 0.5], ["Sb", "4i", 0.2611, 0, 0.7448], ["Sb", "8j", 0.2407, 0.327, 0.7424]], "relaxed_in": "r²SCAN+rVV10", "starting_structure": "a guess, made by putting other elements into a known structure and scaling its cell"}, "ground_state": {"method": "r²SCAN+rVV10", "program": "dft", "energy_above_hull_meV_per_atom": 56, "magnetic_order": "none"}, "notes_on_the_results": {"notes": ["At Sb1, a coarser mesh of k-points changes the gradient by 14%.", "At Sb2, a coarser mesh of k-points changes the gradient by 15%.", "By Löwdin's projections, Sb1's p orbital along the axis of Vzz holds 1.30 electrons, and the two across it 1.29 each on average; Sb2's p orbital along the axis of Vzz holds 1.30 electrons, and the two across it 1.29 each on average. These counts move charge from anions to cations, so they compare only between sites with like neighbours, and to about 0.03 electron. In our tests an imbalance of under 0.2 electron followed the gradient poorly.", "At Ba, La1, La2 and La3, a coarser mesh of k-points may change the gradient by up to a quarter, or by 0.04 × 10²¹ V/m² where it is small.", "The remaining notes are on the crystal's structure and ground state.", "Spin–orbit coupling takes the ground state's density of states at the Fermi level from 0.48 to 0.35 per eV per atom."]}, "run_times": {"this_property": ["r²SCAN+rVV10 single point with electric field gradients, 2 runs (12 atoms): 23 s (6×6×6 k-mesh) and 41 s (8×8×8 k-mesh) on 16 vCPUs (AMD EPYC).", "r²SCAN+rVV10 single point (12 atoms, 6×6×6 k-mesh): 39 s on 16 vCPUs (AMD EPYC).", "Together these used 27 vCPU-minutes."]}}